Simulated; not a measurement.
{"formula": "Ca2AuGa12", "space_group": "P4/mmm", "property": "electric field gradients and quadrupole couplings", "method": {"name": "r²SCAN", "program": "dft", "known_error": "In our tests on 74 crystals, 83 quadrupole couplings of various elements lay typically 10% from the measured ones, and within 25% four times in five, though small ones can be far off."}, "notes": ["Spin–orbit coupling is left out, which can move the gradients at and beside Au. In our tests it moved some heavy elements' by next to nothing, and Bi's in Bi₂Se₃ by over half."], "caution": "Some of these results are doubtful; see the notes after them.", "structure": {"cell": {"a": 4.297, "c": 15.962}, "sites": [["Ca", "2g", 0, 0, 0.2521], ["Au", "1a", 0, 0, 0], ["Ga", "2h", 0.5, 0.5, 0.1843], ["Ga", "2h", 0.5, 0.5, 0.3376], ["Ga", "4i", 0, 0.5, 0.094], ["Ga", "4i", 0, 0.5, 0.4233]], "relaxed_in": "r²SCAN", "starting_structure": "a calculated one from the Alexandria database"}, "values": {"sites": null}, "ground_state": {"method": "r²SCAN", "program": "dft", "energy_above_hull_meV_per_atom": 12, "magnetic_order": "none"}, "notes_on_the_results": {"notes": ["The gradients are for atoms at rest. Vzz is the tensor's principal value of largest size, in 10²¹ V/m², and η its asymmetry. C_Q is the size of eQVzz/h, for ¹⁹⁷Au, which has spin 3/2 and Q = +547 mb (Stone, IAEA, INDC(NDS)-0833, 2021). A site's number counts its element's sites in the structure's order. None is given as a value, since a gradient at Au didn't settle.", "The gradient at Au didn't settle, since its Vzz of about −0.54 changes by 0.47 on a coarser mesh of k-points.", "Vzz at other sites: Ca +0.53, Ga1 −2.19, Ga2 −2.36, Ga3 +3.51, Ga4 −8.69 (with η = 0.85, so of unsure sign).", "At another element's site that isn't called unsure, a coarser mesh of k-points may change the gradient by up to a quarter, or by 0.04 × 10²¹ V/m² where it is small.", "The remaining notes are on the crystal's structure and ground state.", "The crystal's relaxation began in space group P4/nbm with 30 atoms in the primitive cell, and ended within 0.03 Å of the higher symmetry of space group P4/mmm."]}, "run_times": {"this_property": ["r²SCAN single point with electric field gradients (15 atoms, 676 k-points, 800 eV cutoff): 76 s on 16 vCPUs (Intel Xeon).", "r²SCAN single point with electric field gradients (15 atoms, 288 k-points, 800 eV cutoff): 3.4 min on 4 vCPUs (Intel Xeon).", "Together these used 34 vCPU-minutes."]}}